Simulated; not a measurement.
{"formula": "C8H12I2", "space_group": "C2/c", "property": "effective masses", "method": {"name": "r²SCAN+rVV10 without spin–orbit coupling or phonons, as the bare bands' conductivity masses, averaged over each edge's carriers at 300 K", "program": "The DFT code and BoltzTraP2 26.3.1", "known_error": "We have no test on crystals of molecules, whose masses depend strongly on the functional, and whose real carriers often hop as small polarons."}, "notes": ["A carrier's mass is the harmonic mean over directions.", "The distance to the next band is the least at one k-point, among the states within 0.1 eV of the edge.", "Spin–orbit coupling on its heavy atoms can change the masses markedly.", "Coordinates of k are in the reciprocal axes of the conventional cell.", "The remaining notes are on the crystal's structure and ground state.", "In a crystal of molecules, the gap in r²SCAN+rVV10 was typically 35 to 45% narrower than by G₀W₀ in our tests."], "values": {"electron_mass_mₑ": 2.1, "electron_masses_by_direction_mₑ": {"along b": 1.6, "at 5° from [10−1]": 1.7, "at 4° from [101]": 4.7}, "electron_density_of_states_mass_mₑ": 3.0, "effective_density_of_conduction_states_at_300_K_per_cm3": 1.3e+20, "conduction_bottom_at": "near k = (0.4, 0, 0.37)", "distance_to_the_next_conduction_band_eV": 0.0, "hole_mass_mₑ": 2.8, "hole_masses_by_direction_mₑ": {"at 2° from the normal to the bc plane": 1.8, "along b": 2.5, "at 2° from c": 8.8}, "hole_density_of_states_mass_mₑ": 2.8, "effective_density_of_valence_states_at_300_K_per_cm3": 1.2e+20, "valence_top_at": "zone-boundary point k = (1, 0, 0)", "distance_to_the_next_valence_band_eV": 0.0}, "structure": {"cell": {"a": 12.552, "b": 6.379, "c": 12.743, "beta": 94.55}, "sites": [["C", "8f", 0.0382, 0.1637, 0.127], ["C", "8f", 0.038, 0.0339, 0.2099], ["C", "8f", 0.0497, 0.3213, 0.3933], ["C", "8f", 0.1196, 0.1687, 0.048], ["H", "8f", 0.0165, 0.48, 0.3888], ["H", "8f", 0.0809, 0.1463, 0.9687], ["H", "8f", 0.0865, 0.3004, 0.4735], ["H", "8f", 0.1111, 0.3097, 0.338], ["H", "8f", 0.1568, 0.3241, 0.0484], ["H", "8f", 0.1823, 0.0519, 0.0621], ["I", "8f", 0.1557, 0.2106, 0.7326]], "relaxed_in": "r²SCAN+rVV10", "starting_structure": "a measured one from the Crystallography Open Database"}, "ground_state": {"method": "r²SCAN+rVV10", "program": "dft", "energy_above_hull_meV_per_atom": 140, "magnetic_order": "none"}, "notes_on_the_results": {"notes": ["The remaining notes are on the crystal's structure and ground state.", "Its volume ends 5% smaller than in the measured structure from which it began. The calculation leaves out thermal and zero-point expansion."]}, "run_times": {"this_property": ["r²SCAN+rVV10 single point with band energies, 7 runs (44 atoms, 24 k-points): from 6 s (bands at 1 k-point) to 50 s (bands at 320 k-points) on 16 vCPUs (Intel Xeon), summing to 3.0 min.", "BoltzTraP2, band interpolation and Boltzmann transport (44 atoms, 7 bands, 542 irreducible k-points): 19 s on 4 vCPUs (AMD EPYC).", "Together these used 49 vCPU-minutes."]}}